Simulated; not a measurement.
{"formula": "Dy2O2(CN2)", "space_group": "P-3m1", "property": "Seebeck coefficient against doping and temperature", "of": {"carriers": "electrons"}, "method": {"name": "Boltzmann equation at a constant relaxation time, on HSE06's bands without spin–orbit coupling, as our own script fitted them to its levels and r²SCAN's", "program": "Our DFT code and BoltzTraP2 26.3.1", "known_error": "In our only tests with gaps over 1 eV in r²SCAN, on three oxides and TiCoSb, whose gaps reach 2.2 eV, it fell short of all 14 measured coefficients, typically by a third. Those tests were with spin–orbit coupling. Our checks add no k-points between the lines that a note describes, so a value can occasionally be off by several times what they show, above all where many bands cross near an edge, as in a supercell."}, "notes": ["Each mass is that of one parabolic band with as many electrons and the same conductivity or Seebeck coefficient.", "The values without an axis are for grains of all orientations side by side.", "While one sign of carrier conducts, the coefficient depends on how the relaxation time changes with energy, and not on its length. The second set of values has scattering in proportion to the density of states, which in doped crystals missed measurements by more, nearly always falling short, and sometimes had the wrong sign.", "Doping only moves the Fermi level in the static crystal's bands, which is crude at 10²¹ per cm³. Phonon drag and polarons are left out, and whether the crystal can be so doped or so heated isn't calculated.", "The remaining notes are on the crystal's structure and ground state.", "Dy is calculated as trivalent, with its 4f electrons held in the core, so their moment and levels are left out. Its PAW file is pslibrary's, regenerated with an added f projector that was set by agreement with VASP.", "The gap in r²SCAN is usually too narrow, but the 4f levels that are left out, above all Pr's and Tb's, can really lie inside a wide gap, and make the real one narrower still."], "caution": "Some of these results are doubtful; see the notes after them.", "values": {"net_doping_per_cm3": [1e+18, 1e+19, 1e+20, 1e+21], "seebeck_coefficient_microvolt_per_K": {"300 K": [-455, -261, -100, -34], "600 K": [-552, -355, -173, -70], "900 K": [-616, -418, -230, -103]}, "seebeck_coefficient_with_scattering_by_density_of_states_microvolt_per_K": {"300 K": [-406, -214, -61, 26], "600 K": [-493, -296, -117, 6], "900 K": [-546, -348, -160, -14]}, "seebeck_coefficient_by_axis_microvolt_per_K": {"a": {"300 K": [-458, -264, -103, -35], "600 K": [-557, -361, -179, -73], "900 K": [-623, -426, -238, -107]}, "c": {"300 K": [-446, -252, -84, -21], "600 K": [-524, -327, -139, -36], "900 K": [-572, -374, -183, -62]}}, "conductivity_over_relaxation_time_1e18_per_ohm_m_s": {"300 K": [0.039, 0.38, 3.6, 26], "600 K": [0.036, 0.36, 3.4, 26], "900 K": [0.033, 0.33, 3.1, 24]}, "conductivity_over_relaxation_time_by_axis_1e18_per_ohm_m_s": {"a": {"300 K": [0.047, 0.46, 4.5, 37], "600 K": [0.045, 0.44, 4.3, 36], "900 K": [0.042, 0.42, 4.1, 34]}, "c": {"300 K": [0.023, 0.22, 1.9, 5.5], "600 K": [0.018, 0.18, 1.6, 5.5], "900 K": [0.014, 0.14, 1.2, 5.3]}}, "fermi_level_above_the_conduction_band_bottom_eV": {"300 K": [-0.07, -0.01, 0.1, 0.38], "600 K": [-0.2, -0.08, 0.07, 0.36], "900 K": [-0.36, -0.18, 0.02, 0.33]}, "conductivity_mass_in_electron_masses": {"300 K": [0.73, 0.74, 0.78, 1.1], "600 K": [0.79, 0.79, 0.83, 1.1], "900 K": [0.86, 0.87, 0.9, 1.2]}, "seebeck_mass_in_electron_masses": {"300 K": [0.74, 0.75, 0.77, 1.1], "600 K": [0.78, 0.79, 0.81, 1.2], "900 K": [0.86, 0.86, 0.89, 1.2]}, "highest_power_factor_over_relaxation_time_1e10_W_per_m_K2_s": {"300 K": 3.7, "600 K": 13, "900 K": 26}, "doping_at_that_power_factor_per_cm3": {"300 K": 6e+19, "600 K": 1e+21, "900 K": 1e+21}, "seebeck_coefficient_at_that_power_factor_microvolt_per_K": {"300 K": -131, "600 K": -70, "900 K": -103}, "with_a_coefficient_of_at_least_100_microvolt_per_K": {"highest_power_factor_over_relaxation_time_1e10_W_per_m_K2_s": {"600 K": 11}, "doping_at_that_power_factor_per_cm3": {"600 K": 2e+20}, "seebeck_coefficient_at_that_power_factor_microvolt_per_K": {"600 K": -122}}, "gap_of_these_bands_eV": 5.18}, "structure": {"cell": {"a": 3.705, "c": 8.156}, "sites": [["Dy", "2d", "1/3", "2/3", 0.3229], ["C", "1a", 0, 0, 0], ["O", "2d", "1/3", "2/3", 0.6026], ["N", "2c", 0, 0, 0.1504]], "relaxed_in": "r²SCAN", "starting_structure": "a calculated one from the Materials Project"}, "ground_state": {"method": "r²SCAN", "program": "our DFT code", "energy_above_hull_meV_per_atom": 0, "magnetic_order_without_4f_moments": "none"}, "notes_on_the_results": {"notes": ["The bands are r²SCAN's, corrected by a fit to HSE06's own levels at 60 k-points. Near the edges the fit misses a point that is left out of it by about 3 meV, on average.", "The bands have a gap of 5.18 eV, against a gap of 4.34 eV in r²SCAN. The 4f electrons of Dy are held in the core. That leaves out their moments, which would scatter the carriers, and their levels, which may lie in the gap and trap them.", "Within 0.3 eV of their bottom, the conduction bands have minima at Γ (one valley).", "These bands leave out spin–orbit coupling, which our DFT code can't give with the PAW files that we made to hold 4f in the core. It would change the coefficient wherever it splits or moves a band's edge. In VASP's r²SCAN, the bands have a gap of 4.33 eV with it, and a gap of 4.36 eV without.", "The sums count the calculated bands' states within 1.2 eV of the band edges, with BoltzTraP2's limit on the Fermi function's argument (fd._FD_XMAX) set to 60. For the second set, our script finds the mean squared velocity at each energy in bins of 0.005 meV, on up to eight randomly shifted k-meshes.", "BoltzTraP2 interpolated the bands from 488 k-points that symmetry leaves distinct, and misses further points near the edges by about 2 meV. The crystal's lattice planes lie up to 8.2 Å apart, so each k-point near a band edge was put on a line of 20 across the zone, at right angles to those planes. As a check, the sums were repeated with lines of half as many, and with a Fourier series that is smoother from one line to the next, each time with other random shifts. That changes the given tables of Seebeck coefficients and conductivities by 1% or less, with a coefficient's size taken as at least 86 μV/K and at most 500.", "The highest power factor is sought among the dopings of 10¹⁷ to 10²¹ per cm³ that give the coefficient the carriers' own sign, and leave the Fermi level within 0.5 eV of the gap. At 600 and 900 K it is still rising at one of those limits. At 600 K its coefficient is under 100 μV/K in size, so the carriers' own conduction of heat would leave a poor thermoelectric."]}, "run_times": {"this_property": ["Our DFT code, r²SCAN single point with band energies, 4 runs (7 atoms, 108 k-points): from 5 s (bands at 12 k-points) to 15 s (bands at 58 k-points) on 4 vCPUs (Intel Xeon), summing to 42 s.", "Gaussian-process model of a hybrid's correction to the bands, 3 runs: 1 s each on 4 vCPUs (AMD EPYC), summing to 3 s.", "Our DFT code, HSE06 single point with band energies, 2 runs (7 atoms, 75 k-points, light settings): 63 s (bands at 20 k-points) and 1.9 min (bands at 28 k-points) on 16 vCPUs (Intel Xeon).", "Our DFT code, r²SCAN single point with band energies, 2 runs (7 atoms, 108 k-points): 9 s (bands at 169 k-points) and 9 s (bands at 168 k-points) on 16 vCPUs (Intel Xeon).", "BoltzTraP2, band interpolation and Boltzmann transport, 3 runs (7 atoms, 5 bands): from 24 s (248 irreducible k-points) to 28 s (488 irreducible k-points) on 4 vCPUs (Intel Xeon), summing to 77 s.", "BoltzTraP2, band interpolation and search for valleys (7 atoms, 5 bands, 157 irreducible k-points): 2 s on 4 vCPUs (Intel Xeon).", "Together these used 60 vCPU-minutes."]}}